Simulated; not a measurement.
{"formula": "Ti2PdSn", "space_group": "P4/mmm", "property": "orbital make-up of the electronic states", "method": {"name": "r²SCAN, with Löwdin's projections of the states", "program": "our DFT code", "known_error": "In our tests on 61 crystals, our DFT code and VASP agreed within 0.05 eV on a centre and 1 point on a share nine times in ten, but another choice of orbitals often changes a share by 10 to 60% of itself, and typically moves a centre by 0.1 eV, or by 0.3 for an early metal's d and 0.7 for a metal's p."}, "notes": ["Our DFT code projects the states on free atoms' orbitals, made orthogonal by Löwdin's method, and our own script averages over energy, so counts and shares are approximate.", "A shell's centre is the mean energy of the middle 80% of its filled states, over all its element's atoms, and its marks are the means around their 10% and 90% points. Its count includes its share of the bonds, so a formally empty shell has one too.", "Energies are from the Fermi level, and states are counted down to −12 eV, or −17 for Ti 3d, Sn 5s and Sn 5p. A shell may have gaps between its marks, so its centre is a mean and needn't be a level. Weight in a distant band can pull a mark far out, and the centre too.", "Densities of states are of both spins, and are converged to about 5%, except beside narrow peaks and in dips. Those at the Fermi level are averaged over about 0.1 eV, so beside a steep edge they take in its tail.", "The rest of the states lies in shells that aren't named, such as most elements' outer s, or in no orbital, as between the atoms. Most metals' empty p shells aren't projected on, so their neighbours' counts and shares take in part of that weight.", "These states are calculated without spin–orbit coupling, which would split Sn 5p.", "The remaining notes are on the crystal's structure and ground state.", "r²SCAN can give a metal moments that are too large, or that the real one lacks, and can choose the wrong order."], "caution": "The crystal's structure or ground state is in some doubt; see the notes after the results.", "values": {"filled_shells": {"Ti 3d": {"electrons_per_atom": 2.9, "centre_eV": -1.69, "lower_mark_eV": -4.3, "upper_mark_eV": -0.3}, "Pd 4d": {"electrons_per_atom": 9.2, "centre_eV": -3.54, "lower_mark_eV": -4.6, "upper_mark_eV": -1.9}, "Sn 5s": {"electrons_per_atom": 1.4, "centre_eV": -8.28, "lower_mark_eV": -9.5, "upper_mark_eV": -3.4}, "Sn 5p": {"electrons_per_atom": 3.1, "centre_eV": -3.4, "lower_mark_eV": -5.4, "upper_mark_eV": -0.9}}, "states_at_the_fermi_level_per_eV_per_atom": 0.56, "mean_states_per_eV_per_atom_in_ranges_from_the_fermi_level": {"−1.5 to 0 eV": 0.79, "−0.3 to 0 eV": 0.69, "0 to 0.3 eV": 0.49, "0 to 1.5 eV": 0.91}, "shares_at_the_fermi_level_percent": {"Ti 3d": 67, "Pd 4d": 10, "Sn 5p": 9, "the rest": 14}, "states_at_the_fermi_level_per_eV_per_atom_of_its_element": {"Ti 3d": 0.75, "Pd 4d": 0.23, "Sn 5s": 0.006, "Sn 5p": 0.21}}, "structure": {"cell": {"a": 4.026, "c": 4.261}, "sites": [["Ti", "2e", 0, 0.5, 0.5], ["Pd", "1a", 0, 0, 0], ["Sn", "1c", 0.5, 0.5, 0]], "relaxed_in": "r²SCAN", "starting_structure": "a calculated one from the Alexandria database"}, "ground_state": {"method": "r²SCAN", "program": "our DFT code", "energy_above_hull_meV_per_atom": 16, "magnetic_order": "ferromagnetic", "kind_of_order_is_decided_in_this_method": false}, "notes_on_the_results": {"notes": ["Within 1.5 eV of the Fermi level the density of states, per eV and atom and averaged over about 0.1 eV, is highest (1.23) at +1.35 eV. Within 1.5 eV of the Fermi level it is lowest (0.45) at +0.25 eV.", "The remaining notes are on the crystal's structure and ground state.", "Another structure of this formula, one from Alexandria in space group I4/mmm, lies 10 meV per atom below the crystal.", "The magnetic order is undecided, since the lowest states are too close to rank with confidence."]}, "run_times": {"this_property": ["Our DFT code, r²SCAN single point with density of states (4 atoms, 648 k-points, 16×16×16 k-mesh for the density of states, spin-polarised): 97 s on 4 vCPUs (Intel Xeon)."]}}